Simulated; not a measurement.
{"series": "A free film of a compound in the phase cubic P-43m (the rhombohedral R3m phase before any strain) with (111) faces, 4 layers of cations thick, at its crystal's own lattice, bare", "what_changes": "the compound", "about": "These values are gathered from the members' own records, and the series may have further members that aren't given here. A pair of members is compared in the methods that have both. The methods disagree on it if two put it in opposite orders, each by more than any stated margin, and it's otherwise too close to tell if one is within that margin. Signs are counted likewise. A percentage is null where the mean size is within the margin. Agreement between methods doesn't show that they're right.", "quantities": [{"quantity": "the mean surface energy of its two faces, in J/m²", "methods_and_checks": ["Single points, in VASP unless another code is named, on r²SCAN+rVV10 structures that the learned potential PET-MAD searched, at 0 K with static nuclei. One-shot HSE06 is HSE06's energy and levels on r²SCAN+rVV10's orbitals, without self-consistency. r²SCAN+rVV10's bare surface energies, as means over Wulff shapes, against 17 measured on oxides, nearly all by calorimetry on powders: 28% off on average (our mark is 25%), and 7 are too large in size; the changes between them are 79% off (mark 50%), and 37 of 49 go the right way. This missed our marks. The measurements disagree too: monoclinic ZrO2 has 3.45 J/m² by its heat of solution (Radha et al., 2009), and 1.93 by that of adsorbing water (Drazin and Castro, 2015). r²SCAN+rVV10's shifts of the outer atoms, against 18 from diffraction on TiO2, Al2O3, MgO and ZnO: 64% off on average (our mark is 40%), and 12 are too large in size; 16 of 18 have the right sign. This missed our marks. A search with twice the effort, from another seed, found a lower form, by over 0.02 J/m², in 0 of 40 bare films that keep their phase. The largest gain was 0.00 J/m², or 0% of their mean surface energy. The records give the forms so found, but a film with no such start may have missed as much."], "members": [{"member": "HfO2", "note": "It keeps its phase only while its symmetry is held. Its cut leaves two unlike faces.", "r²SCAN+rVV10": 1.481, "r²SCAN": 1.235, "PBEsol": 1.175, "LDA": 1.42, "one-shot HSE06": 1.124, "HSE06": 1.122}, {"member": "ZrO2", "note": "It keeps its phase only while its symmetry is held. Its cut leaves two unlike faces.", "r²SCAN+rVV10": 1.39, "r²SCAN": 1.163, "PBEsol": 1.132, "LDA": 1.364, "one-shot HSE06": 1.086, "HSE06": 1.085}], "agreement": {"margin": 0.02, "all methods": {"on_each_member's_sign": {"agree": 2, "disagree": 0}, "on_each_pair's_order": {"agree": 1, "disagree": 0}}, "r²SCAN against r²SCAN+rVV10": {"on_each_member's_sign": {"agree": 2, "disagree": 0}, "on_each_pair's_order": {"agree": 1, "disagree": 0}, "mean_difference": -0.236, "mean_absolute_difference_as_percent_of_the_mean_size": 16.5, "mean_absolute_difference_in_changes_between_members_as_percent_of_their_mean_size": 20.9}, "PBEsol against r²SCAN+rVV10": {"on_each_member's_sign": {"agree": 2, "disagree": 0}, "on_each_pair's_order": {"agree": 1, "disagree": 0}, "mean_difference": -0.282, "mean_absolute_difference_as_percent_of_the_mean_size": 19.6, "mean_absolute_difference_in_changes_between_members_as_percent_of_their_mean_size": 52.7}, "LDA against r²SCAN+rVV10": {"on_each_member's_sign": {"agree": 2, "disagree": 0}, "on_each_pair's_order": {"agree": 1, "disagree": 0}, "mean_difference": -0.0435, "mean_absolute_difference_as_percent_of_the_mean_size": 3.0, "mean_absolute_difference_in_changes_between_members_as_percent_of_their_mean_size": 38.5}, "one-shot HSE06 against r²SCAN+rVV10": {"on_each_member's_sign": {"agree": 2, "disagree": 0}, "on_each_pair's_order": {"agree": 1, "disagree": 0}, "mean_difference": -0.33, "mean_absolute_difference_as_percent_of_the_mean_size": 23.0, "mean_absolute_difference_in_changes_between_members_as_percent_of_their_mean_size": 58.2}, "HSE06 against r²SCAN+rVV10": {"on_each_member's_sign": {"agree": 2, "disagree": 0}, "on_each_pair's_order": {"agree": 1, "disagree": 0}, "mean_difference": -0.332, "mean_absolute_difference_as_percent_of_the_mean_size": 23.1, "mean_absolute_difference_in_changes_between_members_as_percent_of_their_mean_size": 59.3}}}, {"quantity": "the film's energy over the compound's usual crystal, in meV per cation", "methods_and_checks": ["Single points, in VASP unless another code is named, on r²SCAN+rVV10 structures that the learned potential PET-MAD searched, at 0 K with static nuclei. One-shot HSE06 is HSE06's energy and levels on r²SCAN+rVV10's orbitals, without self-consistency. r²SCAN+rVV10's bare surface energies, as means over Wulff shapes, against 17 measured on oxides, nearly all by calorimetry on powders: 28% off on average (our mark is 25%), and 7 are too large in size; the changes between them are 79% off (mark 50%), and 37 of 49 go the right way. This missed our marks. The measurements disagree too: monoclinic ZrO2 has 3.45 J/m² by its heat of solution (Radha et al., 2009), and 1.93 by that of adsorbing water (Drazin and Castro, 2015). r²SCAN+rVV10's shifts of the outer atoms, against 18 from diffraction on TiO2, Al2O3, MgO and ZnO: 64% off on average (our mark is 40%), and 12 are too large in size; 16 of 18 have the right sign. This missed our marks. A search with twice the effort, from another seed, found a lower form, by over 0.02 J/m², in 0 of 40 bare films that keep their phase. The largest gain was 0.00 J/m², or 0% of their mean surface energy. The records give the forms so found, but a film with no such start may have missed as much."], "members": [{"member": "HfO2", "note": "It keeps its phase only while its symmetry is held. Its cut leaves two unlike faces.", "r²SCAN+rVV10": 665.3, "r²SCAN": 604.3, "PBEsol": 562.9, "LDA": 619.5, "one-shot HSE06": 574.1, "HSE06": 572.6}, {"member": "ZrO2", "note": "It keeps its phase only while its symmetry is held. Its cut leaves two unlike faces.", "r²SCAN+rVV10": 577.8, "r²SCAN": 521.4, "PBEsol": 498.5, "LDA": 545.1, "one-shot HSE06": 508.9, "HSE06": 505.9}], "agreement": {"margin": 3.0, "all methods": {"on_each_member's_sign": {"agree": 2, "disagree": 0}, "on_each_pair's_order": {"agree": 1, "disagree": 0}}, "r²SCAN against r²SCAN+rVV10": {"on_each_member's_sign": {"agree": 2, "disagree": 0}, "on_each_pair's_order": {"agree": 1, "disagree": 0}, "mean_difference": -58.7, "mean_absolute_difference_as_percent_of_the_mean_size": 9.4, "mean_absolute_difference_in_changes_between_members_as_percent_of_their_mean_size": 5.3}, "PBEsol against r²SCAN+rVV10": {"on_each_member's_sign": {"agree": 2, "disagree": 0}, "on_each_pair's_order": {"agree": 1, "disagree": 0}, "mean_difference": -90.8, "mean_absolute_difference_as_percent_of_the_mean_size": 14.6, "mean_absolute_difference_in_changes_between_members_as_percent_of_their_mean_size": 26.4}, "LDA against r²SCAN+rVV10": {"on_each_member's_sign": {"agree": 2, "disagree": 0}, "on_each_pair's_order": {"agree": 1, "disagree": 0}, "mean_difference": -39.2, "mean_absolute_difference_as_percent_of_the_mean_size": 6.3, "mean_absolute_difference_in_changes_between_members_as_percent_of_their_mean_size": 15.0}, "one-shot HSE06 against r²SCAN+rVV10": {"on_each_member's_sign": {"agree": 2, "disagree": 0}, "on_each_pair's_order": {"agree": 1, "disagree": 0}, "mean_difference": -80.0, "mean_absolute_difference_as_percent_of_the_mean_size": 12.9, "mean_absolute_difference_in_changes_between_members_as_percent_of_their_mean_size": 25.5}, "HSE06 against r²SCAN+rVV10": {"on_each_member's_sign": {"agree": 2, "disagree": 0}, "on_each_pair's_order": {"agree": 1, "disagree": 0}, "mean_difference": -82.3, "mean_absolute_difference_as_percent_of_the_mean_size": 13.2, "mean_absolute_difference_in_changes_between_members_as_percent_of_their_mean_size": 23.8}}}, {"quantity": "the film's gap, in eV", "methods_and_checks": ["Single points, in VASP unless another code is named, on r²SCAN+rVV10 structures that the learned potential PET-MAD searched, at 0 K with static nuclei. One-shot HSE06 is HSE06's energy and levels on r²SCAN+rVV10's orbitals, without self-consistency. The crystals' ionisation energies in HSE06, one-shot or self-consistent, against 9 from photoemission on oxides and GaN: 7% off on average (our mark is 10%), and 3 are too large in size; the changes between them are 71% off (mark 50%), and 24 of 27 go the right way. This missed our marks. A search with twice the effort, from another seed, found a lower form, by over 0.02 J/m², in 0 of 40 bare films that keep their phase. The largest gain was 0.00 J/m², or 0% of their mean surface energy. The records give the forms so found, but a film with no such start may have missed as much. One-shot gaps are wider than self-consistent ones by 10% in TiO2, 32% in CeO2, and within 5% of them in our other compounds that had both."], "members": [{"member": "HfO2", "note": "It keeps its phase only while its symmetry is held. Its cut leaves two unlike faces.", "r²SCAN+rVV10": 4.49, "one-shot HSE06": 5.74, "HSE06": 5.62}, {"member": "ZrO2", "note": "It keeps its phase only while its symmetry is held. Its cut leaves two unlike faces.", "r²SCAN+rVV10": 4.15, "one-shot HSE06": 5.4, "HSE06": 5.29}], "agreement": {"margin": 0.05, "all methods": {"on_each_member's_sign": {"agree": 2, "disagree": 0}, "on_each_pair's_order": {"agree": 1, "disagree": 0}}, "one-shot HSE06 against r²SCAN+rVV10": {"on_each_member's_sign": {"agree": 2, "disagree": 0}, "on_each_pair's_order": {"agree": 1, "disagree": 0}, "mean_difference": 1.25, "mean_absolute_difference_as_percent_of_the_mean_size": 28.9, "mean_absolute_difference_in_changes_between_members_as_percent_of_their_mean_size": 0.0}, "HSE06 against r²SCAN+rVV10": {"on_each_member's_sign": {"agree": 2, "disagree": 0}, "on_each_pair's_order": {"agree": 1, "disagree": 0}, "mean_difference": 1.13, "mean_absolute_difference_as_percent_of_the_mean_size": 26.3, "mean_absolute_difference_in_changes_between_members_as_percent_of_their_mean_size": 2.9}}}, {"quantity": "the crystal's ionisation energy through the film's faces, as their mean, in eV", "methods_and_checks": ["Single points, in VASP unless another code is named, on r²SCAN+rVV10 structures that the learned potential PET-MAD searched, at 0 K with static nuclei. One-shot HSE06 is HSE06's energy and levels on r²SCAN+rVV10's orbitals, without self-consistency. The crystals' ionisation energies in HSE06, one-shot or self-consistent, against 9 from photoemission on oxides and GaN: 7% off on average (our mark is 10%), and 3 are too large in size; the changes between them are 71% off (mark 50%), and 24 of 27 go the right way. This missed our marks. A search with twice the effort, from another seed, found a lower form, by over 0.02 J/m², in 0 of 40 bare films that keep their phase. The largest gain was 0.00 J/m², or 0% of their mean surface energy. The records give the forms so found, but a film with no such start may have missed as much. One-shot gaps are wider than self-consistent ones by 10% in TiO2, 32% in CeO2, and within 5% of them in our other compounds that had both."], "members": [{"member": "HfO2", "note": "It keeps its phase only while its symmetry is held. Its cut leaves two unlike faces.", "r²SCAN+rVV10": 7.7, "one-shot HSE06": 8.4, "HSE06": 8.36}, {"member": "ZrO2", "note": "It keeps its phase only while its symmetry is held. Its cut leaves two unlike faces.", "r²SCAN+rVV10": 7.61, "one-shot HSE06": 8.33, "HSE06": 8.3}], "agreement": {"margin": 0.05, "all methods": {"on_each_member's_sign": {"agree": 2, "disagree": 0}, "on_each_pair's_order": {"agree": 1, "disagree": 0}}, "one-shot HSE06 against r²SCAN+rVV10": {"on_each_member's_sign": {"agree": 2, "disagree": 0}, "on_each_pair's_order": {"agree": 1, "disagree": 0}, "mean_difference": 0.71, "mean_absolute_difference_as_percent_of_the_mean_size": 9.3, "mean_absolute_difference_in_changes_between_members_as_percent_of_their_mean_size": 22.2}, "HSE06 against r²SCAN+rVV10": {"on_each_member's_sign": {"agree": 2, "disagree": 0}, "on_each_pair's_order": {"agree": 1, "disagree": 0}, "mean_difference": 0.675, "mean_absolute_difference_as_percent_of_the_mean_size": 8.8, "mean_absolute_difference_in_changes_between_members_as_percent_of_their_mean_size": 33.3}}}, {"quantity": "the mean surface stress, in N/m", "methods_and_checks": ["Single points, in VASP unless another code is named, on r²SCAN+rVV10 structures that the learned potential PET-MAD searched, at 0 K with static nuclei. One-shot HSE06 is HSE06's energy and levels on r²SCAN+rVV10's orbitals, without self-consistency. It hasn't been checked against measurements. A search with twice the effort, from another seed, found a lower form, by over 0.02 J/m², in 0 of 40 bare films that keep their phase. The largest gain was 0.00 J/m², or 0% of their mean surface energy. The records give the forms so found, but a film with no such start may have missed as much."], "members": [{"member": "HfO2", "note": "It keeps its phase only while its symmetry is held. Its cut leaves two unlike faces.", "r²SCAN+rVV10": 5.95}, {"member": "ZrO2", "note": "It keeps its phase only while its symmetry is held. Its cut leaves two unlike faces.", "r²SCAN+rVV10": 5.24}]}]}